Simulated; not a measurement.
{"series": "Responses to fields and strains: Fluorite oxides, in a cell of 32 formula units, as a (001) film at 0% strain", "what_changes": "the host", "about": "These values are gathered from the members' own records, and the series may have further members that aren't given here. A pair of members is compared in the methods that have both. The methods disagree on it if two put it in opposite orders, each by more than any stated margin, and it's otherwise too close to tell if one is within that margin. Signs are counted likewise. A percentage is null where the mean size is within the margin. Agreement between methods doesn't show that they're right.", "quantities": [{"quantity": "the polar phase's static permittivity normal to the film", "methods_and_checks": ["DFT, for one domain at 0 K, from structures that the learned potential PET-MAD proposed. Each functional has its own relaxations. Against measurements, the static permittivity of stress-free cells in r²SCAN+rVV10 had errors of −31 to +145% (8 values) in HfO2 and its alloys and −11 to +27% (6 values) in ZrO2 and its alloys."], "members": [{"member": "Hf0.5Zr0.5O2", "r²SCAN+rVV10": 23.8, "r²SCAN": 24.6, "PBEsol": 24.6, "LDA": 23.0}, {"member": "HfO2", "r²SCAN+rVV10": 21.3, "r²SCAN": 22.0, "PBEsol": 22.2, "LDA": 20.9}, {"member": "ZrO2", "r²SCAN+rVV10": 26.7, "r²SCAN": 27.6, "PBEsol": 27.4, "LDA": 25.5}], "agreement": {"margin": 0.3, "all methods": {"on_each_member's_sign": {"agree": 3, "disagree": 0}, "on_each_pair's_order": {"agree": 3, "disagree": 0}}, "r²SCAN against r²SCAN+rVV10": {"on_each_member's_sign": {"agree": 3, "disagree": 0}, "on_each_pair's_order": {"agree": 3, "disagree": 0}, "mean_difference": 0.8, "mean_absolute_difference_as_percent_of_the_mean_size": 3.3, "mean_absolute_difference_in_changes_between_members_as_percent_of_their_mean_size": 3.7}, "PBEsol against r²SCAN+rVV10": {"on_each_member's_sign": {"agree": 3, "disagree": 0}, "on_each_pair's_order": {"agree": 3, "disagree": 0}, "mean_difference": 0.8, "mean_absolute_difference_as_percent_of_the_mean_size": 3.3, "mean_absolute_difference_in_changes_between_members_as_percent_of_their_mean_size": 3.7}, "LDA against r²SCAN+rVV10": {"on_each_member's_sign": {"agree": 3, "disagree": 0}, "on_each_pair's_order": {"agree": 3, "disagree": 0}, "mean_difference": -0.8, "mean_absolute_difference_as_percent_of_the_mean_size": 3.3, "mean_absolute_difference_in_changes_between_members_as_percent_of_their_mean_size": 14.8}}}, {"quantity": "the polar phase's e33, in C/m²", "methods_and_checks": ["DFT, for one domain at 0 K, from structures that the learned potential PET-MAD proposed. Each functional has its own relaxations. Signs are for an axis along the polarisation, as counted from the fluorite structure. This quantity wasn't checked against measurements in HfO2 or ZrO2."], "members": [{"member": "Hf0.5Zr0.5O2", "r²SCAN+rVV10": -1.52, "r²SCAN": -1.38, "PBEsol": -1.44, "LDA": -1.61}, {"member": "HfO2", "r²SCAN+rVV10": -1.4, "r²SCAN": -1.28, "PBEsol": -1.34, "LDA": -1.47}, {"member": "ZrO2", "r²SCAN+rVV10": -1.66, "r²SCAN": -1.49, "PBEsol": -1.57, "LDA": -1.78}], "agreement": {"margin": 0.015, "all methods": {"on_each_member's_sign": {"agree": 3, "disagree": 0}, "on_each_pair's_order": {"agree": 3, "disagree": 0}}, "r²SCAN against r²SCAN+rVV10": {"on_each_member's_sign": {"agree": 3, "disagree": 0}, "on_each_pair's_order": {"agree": 3, "disagree": 0}, "mean_difference": 0.143, "mean_absolute_difference_as_percent_of_the_mean_size": 9.4, "mean_absolute_difference_in_changes_between_members_as_percent_of_their_mean_size": 19.2}, "PBEsol against r²SCAN+rVV10": {"on_each_member's_sign": {"agree": 3, "disagree": 0}, "on_each_pair's_order": {"agree": 3, "disagree": 0}, "mean_difference": 0.0767, "mean_absolute_difference_as_percent_of_the_mean_size": 5.0, "mean_absolute_difference_in_changes_between_members_as_percent_of_their_mean_size": 11.5}, "LDA against r²SCAN+rVV10": {"on_each_member's_sign": {"agree": 3, "disagree": 0}, "on_each_pair's_order": {"agree": 3, "disagree": 0}, "mean_difference": -0.0933, "mean_absolute_difference_as_percent_of_the_mean_size": 6.1, "mean_absolute_difference_in_changes_between_members_as_percent_of_their_mean_size": 19.2}}}, {"quantity": "the polar phase's d33 with its plane clamped, in pm/V", "methods_and_checks": ["DFT, for one domain at 0 K, from structures that the learned potential PET-MAD proposed. Each functional has its own relaxations. Signs are for an axis along the polarisation, as counted from the fluorite structure. This quantity wasn't checked against measurements in HfO2 or ZrO2."], "members": [{"member": "Hf0.5Zr0.5O2", "r²SCAN+rVV10": -3.88, "r²SCAN": -3.49, "PBEsol": -3.83, "LDA": -4.16}, {"member": "HfO2", "r²SCAN+rVV10": -3.42, "r²SCAN": -3.11, "PBEsol": -3.42, "LDA": -3.64}, {"member": "ZrO2", "r²SCAN+rVV10": -4.42, "r²SCAN": -3.91, "PBEsol": -4.3, "LDA": -4.77}], "agreement": {"margin": 0.05, "all methods": {"on_each_member's_sign": {"agree": 3, "disagree": 0}, "on_each_pair's_order": {"agree": 3, "disagree": 0}}, "r²SCAN against r²SCAN+rVV10": {"on_each_member's_sign": {"agree": 3, "disagree": 0}, "on_each_pair's_order": {"agree": 3, "disagree": 0}, "mean_difference": 0.403, "mean_absolute_difference_as_percent_of_the_mean_size": 10.3, "mean_absolute_difference_in_changes_between_members_as_percent_of_their_mean_size": 20.0}, "PBEsol against r²SCAN+rVV10": {"on_each_member's_sign": {"agree": 3, "disagree": 0}, "on_each_pair's_order": {"agree": 3, "disagree": 0}, "mean_difference": 0.0567, "mean_absolute_difference_as_percent_of_the_mean_size": 1.5, "mean_absolute_difference_in_changes_between_members_as_percent_of_their_mean_size": 12.0}, "LDA against r²SCAN+rVV10": {"on_each_member's_sign": {"agree": 3, "disagree": 0}, "on_each_pair's_order": {"agree": 3, "disagree": 0}, "mean_difference": -0.283, "mean_absolute_difference_as_percent_of_the_mean_size": 7.3, "mean_absolute_difference_in_changes_between_members_as_percent_of_their_mean_size": 13.0}}}, {"quantity": "the tetragonal phase's static permittivity normal to the film, with its fourfold axis in the film's plane", "methods_and_checks": ["DFT, for one domain at 0 K, from structures that the learned potential PET-MAD proposed. Each functional has its own relaxations. Against measurements, the static permittivity of stress-free cells in r²SCAN+rVV10 had errors of −31 to +145% (8 values) in HfO2 and its alloys and −11 to +27% (6 values) in ZrO2 and its alloys."], "members": [{"member": "Hf0.5Zr0.5O2", "r²SCAN+rVV10": 91.2, "r²SCAN": 117.8, "PBEsol": 100.1, "LDA": 71.7}, {"member": "HfO2", "r²SCAN+rVV10": 127.6, "r²SCAN": 194.8, "PBEsol": 144.3, "LDA": 93.1}, {"member": "ZrO2", "r²SCAN+rVV10": 69.7, "r²SCAN": 81.7, "PBEsol": 76.4, "LDA": 58.3}], "agreement": {"margin": 0.9, "all methods": {"on_each_member's_sign": {"agree": 3, "disagree": 0}, "on_each_pair's_order": {"agree": 3, "disagree": 0}}, "r²SCAN against r²SCAN+rVV10": {"on_each_member's_sign": {"agree": 3, "disagree": 0}, "on_each_pair's_order": {"agree": 3, "disagree": 0}, "mean_difference": 35.3, "mean_absolute_difference_as_percent_of_the_mean_size": 36.7, "mean_absolute_difference_in_changes_between_members_as_percent_of_their_mean_size": 95.3}, "PBEsol against r²SCAN+rVV10": {"on_each_member's_sign": {"agree": 3, "disagree": 0}, "on_each_pair's_order": {"agree": 3, "disagree": 0}, "mean_difference": 10.8, "mean_absolute_difference_as_percent_of_the_mean_size": 11.2, "mean_absolute_difference_in_changes_between_members_as_percent_of_their_mean_size": 17.3}, "LDA against r²SCAN+rVV10": {"on_each_member's_sign": {"agree": 3, "disagree": 0}, "on_each_pair's_order": {"agree": 3, "disagree": 0}, "mean_difference": -21.8, "mean_absolute_difference_as_percent_of_the_mean_size": 22.7, "mean_absolute_difference_in_changes_between_members_as_percent_of_their_mean_size": 39.9}}}, {"quantity": "the monoclinic phase's static permittivity normal to the film, with its long axis (when stress-free) along the film's normal and its twofold axis in the film's plane", "methods_and_checks": ["DFT, for one domain at 0 K, from structures that the learned potential PET-MAD proposed. Each functional has its own relaxations. Against measurements, the static permittivity of stress-free cells in r²SCAN+rVV10 had errors of −31 to +145% (8 values) in HfO2 and its alloys and −11 to +27% (6 values) in ZrO2 and its alloys."], "members": [{"member": "Hf0.5Zr0.5O2", "r²SCAN+rVV10": 15.4, "r²SCAN": 15.8, "PBEsol": 16.1, "LDA": 15.2}, {"member": "HfO2", "r²SCAN+rVV10": 14.5, "r²SCAN": 14.9, "PBEsol": 15.2, "LDA": 14.5}, {"member": "ZrO2", "r²SCAN+rVV10": 16.4, "r²SCAN": 16.8, "PBEsol": 17.0, "LDA": 16.0}], "agreement": {"margin": 0.2, "all methods": {"on_each_member's_sign": {"agree": 3, "disagree": 0}, "on_each_pair's_order": {"agree": 3, "disagree": 0}}, "r²SCAN against r²SCAN+rVV10": {"on_each_member's_sign": {"agree": 3, "disagree": 0}, "on_each_pair's_order": {"agree": 3, "disagree": 0}, "mean_difference": 0.4, "mean_absolute_difference_as_percent_of_the_mean_size": 2.6, "mean_absolute_difference_in_changes_between_members_as_percent_of_their_mean_size": 0.0}, "PBEsol against r²SCAN+rVV10": {"on_each_member's_sign": {"agree": 3, "disagree": 0}, "on_each_pair's_order": {"agree": 3, "disagree": 0}, "mean_difference": 0.667, "mean_absolute_difference_as_percent_of_the_mean_size": 4.3, "mean_absolute_difference_in_changes_between_members_as_percent_of_their_mean_size": 5.3}, "LDA against r²SCAN+rVV10": {"on_each_member's_sign": {"agree": 3, "disagree": 0}, "on_each_pair's_order": {"agree": 3, "disagree": 0}, "mean_difference": -0.2, "mean_absolute_difference_as_percent_of_the_mean_size": 1.3, "mean_absolute_difference_in_changes_between_members_as_percent_of_their_mean_size": 21.1}}}]}